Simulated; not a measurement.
{"formula": "Na2LiTlF6", "space_group": "P2_1/c", "property": "band gap", "method": {"name": "HSE06, without phonons or spin–orbit coupling, but for the values that name the coupling", "program": "dft"}, "notes": ["The change that spin–orbit coupling makes to the gap is from HSE06 made self-consistent with it."], "values": {"band_gap_eV": 5.49, "gap_type": "direct", "valence_top_at": "Γ", "conduction_bottom_at": "Γ", "least_direct_gap_eV": 5.49, "band_gap_with_spin_orbit_eV": 5.47, "least_direct_gap_with_spin_orbit_eV": 5.47}, "structure": {"cell": {"a": 5.465, "b": 5.669, "c": 9.528, "beta": 122.05}, "sites": [["Na", "4e", 0.2109, 0.0651, 0.7411], ["Li", "2a", 0, 0, 0], ["Tl", "2d", 0.5, 0, 0.5], ["F", "4e", 0.1198, 0.2073, 0.4358], ["F", "4e", 0.2198, 0.694, 0.4268], ["F", "4e", 0.3796, 0.058, 0.246]], "relaxed_in": "r²SCAN", "starting_structure": "a calculated one from the Alexandria database"}, "ground_state": {"method": "r²SCAN", "program": "dft", "energy_above_hull_meV_per_atom": 28, "band_gap_eV": 4.19, "band_gap_with_spin_orbit_eV": 4.17, "magnetic_order": "none"}, "notes_on_the_results": {"on_the_method": {"known_error": "In our tests on ten ionic halides to which it gave 4 to 6 eV, HSE06 was 1.1 to 2.6 eV narrower than the measured band gap."}}, "run_times": {"this_property": ["HSE06 single point with band energies, 2 runs (20 atoms): 9 s (18 k-points, bands at 1 k-point) and 12 s (24 k-points, bands at 4 k-points) on 16 vCPUs (Intel Xeon).", "HSE06+SOC single point with band energies (20 atoms, 18 k-points, bands at 1 k-point): 2.4 min on 16 vCPUs (Intel Xeon).", "Together these used 44 vCPU-minutes."]}}